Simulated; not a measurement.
{"formula": "Tl3ZrF7", "space_group": "R3m", "property": "refractive index and optical absorption", "method": {"name": "r²SCAN by independent particles, moved to HSE06's gap, without excitons, local fields, phonons or spin–orbit coupling", "program": "dft", "known_error": "In our tests on 54 crystals with direct gaps over 1.2 eV, it missed the refractive index measured below the gap by 3% on average, while Abbe numbers were about a quarter too high, and absorption near the edge was often only half the measured."}, "notes": ["If p, d or f levels of Tl form a band edge, spin–orbit coupling mixes them, which can shrink the spread between polarisations.", "The onsets rest on HSE06's gap, which is too narrow in such halides, and leave out excitons, which lower a real edge and so take back part of that error. In our tests on five, that gap lay from 1.5 eV under the measured edge of absorption to 0.3 above it.", "In our tests on five halides of Tl or Pb, HSE06's gap with the coupling was 0.4 to 1.0 eV narrower than the measured one.", "Coordinates of k are in the reciprocal axes of the conventional cell.", "The remaining notes are on the crystal's structure and ground state.", "The gap of a halide in r²SCAN is typically 25 to 35% too narrow, by our tests.", "With spin–orbit coupling a gap in r²SCAN is usually too narrow, so it needn't be nearer the real one than the gap without."], "caution": "Some of these results are doubtful; see the notes after them.", "structure": {"cell": {"a": 8.098, "c": 10.98}, "sites": [["Tl", "9b", 0.1566, 0.8434, 0], ["Zr", "3a", 0, 0, 0.6276], ["F", "3a", 0, 0, 0.4326], ["F", "9b", 0.1135, 0.8865, 0.7455], ["F", "9b", 0.1901, 0.8099, 0.2421]], "relaxed_in": "r²SCAN", "starting_structure": "a calculated one from the Alexandria database"}, "values": {"refractive_index_at_long_wavelengths": 1.78, "electronic_permittivity": 3.17, "refractive_index_at_589_nm": 1.82, "refractive_index_at_589_nm_by_polarisation": {"across c": 1.84, "along c": 1.78}, "birefringence_at_long_wavelengths": 0.051, "birefringence_at_589_nm": 0.063, "abbe_number": 28, "onset_of_direct_absorption_at_1_per_μm_eV": 4.57, "onset_above_band_gap_eV": 0.25, "onset_of_direct_absorption_at_10_per_μm_eV": 4.95, "direct_absorption_at_589_nm_per_μm": 0, "efficiency_of_an_ideal_solar_cell_0.5_μm_thick_by_direct_absorption_percent": 0.0}, "ground_state": {"method": "r²SCAN", "program": "dft", "energy_above_hull_meV_per_atom": 5, "magnetic_order": "none"}, "notes_on_the_results": {"notes": ["Every transition is moved up by 0.69 eV, which makes the least direct gap 4.57 eV, as in HSE06. The band gap in HSE06 is 4.32 eV, and without phonons nothing is absorbed between the two.", "The transition across r²SCAN's least direct gap, at the zone-boundary point k = (0, 0, 1.5), is allowed: its Kane energy 2|p|²/m is 2.32 eV, as a mean over polarisations (3.5 across c and 0.00 along c). That is summed over the 2 transitions within about 0.03 eV of the lowest.", "Some polarisation reaches 1 per μm at 4.57 eV, and at 4.97 eV all of them do, a spread of 0.40 eV. By axis, it is first reached at 4.57 eV across c and 4.97 eV along c.", "Up to 12 eV, the mean ε₂, smoothed by 0.1 eV, has peaks of 2.6 at 5.6 eV, 4.1 at 6.6 eV, 4.1 at 7.1 eV and 3.8 at 8.9 eV.", "Spin–orbit coupling, which is left out, narrows the least direct gap by 0.13 eV, and may move the onsets by as much."]}, "run_times": {"this_property": ["HSE06 single point (11 atoms, 32 k-points): 6 s on 16 vCPUs (AMD EPYC).", "r²SCAN single point with independent-particle optics (11 atoms, 108 k-points, 97 bands, k·p interpolation between the k-points): 73 s on 4 vCPUs (Intel Xeon).", "r²SCAN single point with independent-particle optics (11 atoms, 108 k-points, 1 k-point for the optics, 28 empty bands): 29 s on 4 vCPUs (Intel Xeon).", "Together these used 8.4 vCPU-minutes."]}}